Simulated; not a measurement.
{"formula": "Fe2CrSi", "space_group": "Fm-3m", "property": "dielectric response", "method": {"name": "r²SCAN finite displacements for the vibrations and the Born charges, by forces and Berry phases, and PBEsol+U (U = 2.8 eV on Cr and 3.5 eV on Fe) perturbation theory for the electronic permittivity, at 0 K, in its magnetic order and averaged over that order's domains", "program": "dft", "known_error": "In our tests on magnetic insulators, nearly all with a U, PBEsol's electronic permittivity on its own structures was typically 17% above the measured one (17 crystals, whose mean errors ran from 5 to 40%), and in CrN, where it stood in as it does here, both permittivities were about 35% above those of one measured film."}, "notes": ["The indices and the reflectance, at normal incidence, hold well below the gap and above the vibrations, and the polarisability is by Clausius and Mossotti's relation.", "The listed frequencies are harmonic, at Γ and transverse, with each degenerate set given once. Stability away from Γ wasn't calculated.", "The remaining notes are on the crystal's structure and ground state.", "r²SCAN puts the magnetic metals Cr, Fe and Co too low in energy beside many of their compounds, so one that has been made can seem unstable, most of all where that element is among its competing phases.", "In an intermetallic compound, boride, carbide or silicide of a transition metal, the gap in r²SCAN can be too wide as well as too narrow.", "r²SCAN can choose the wrong magnetic order, or give one to a crystal that really has none."], "caution": "Some of these results are doubtful; see the notes after them.", "values": {"static_permittivity": 57.4, "electronic_permittivity": 30.2, "ionic_permittivity": 27.2, "refractive_index": 5.5, "principal_refractive_indices": [5.499, 5.499, 5.499], "birefringence": 0.0, "reflectance_below_the_gap": 0.479, "electronic_polarisability_Å3_per_formula_unit": 9.29, "static_permittivity_tensor": [[57.4, 0, 0], [0, 57.4, 0], [0, 0, 57.4]], "electronic_permittivity_tensor": [[30.2, 0, 0], [0, 30.2, 0], [0, 0, 30.2]], "born_charges_e": [{"site": "Fe", "mean": -5.36}, {"site": "Cr", "mean": 5.77}, {"site": "Si", "mean": 4.95}], "infrared_active_frequencies_cm-1": [298, 352], "permittivity_that_each_adds": [13.0, 14.2], "other_optical_frequencies_cm-1": [322], "highest_polar_longitudinal_frequency_cm-1": 457}, "structure": {"cell": {"a": 5.558}, "sites": [["Fe", "8c", 0.25, 0.25, 0.25], ["Cr", "4a", 0, 0, 0], ["Si", "4b", 0.5, 0.5, 0.5]], "relaxed_in": "r²SCAN", "starting_structure": "a calculated one from the Materials Cloud three-dimensional crystals database, as copied in the data set Massive Atomic Diversity"}, "ground_state": {"method": "r²SCAN", "program": "dft", "energy_above_hull_meV_per_atom": 123, "magnetic_order": "antiferromagnetic"}, "notes_on_the_results": {"notes": ["Perturbation theory here doesn't take r²SCAN with spin, so the electronic permittivity is PBEsol+U's, on the same structure. HSE06 gave no electronic permittivity. The electrons, or their response, did not reach self-consistency. So PBEsol stood in for HSE06, with a U of 2.8 eV on Cr and 3.5 eV on Fe. In our tests PBEsol+U's value was 8 to 34% above HSE06's in seven magnets, and 81% in one with a narrow gap, so it doesn't compare well with another crystal's in HSE06.", "Of the 27.2 that the ions add to the mean permittivity, 14.2 comes from the vibration at 352 cm⁻¹ (kinetic energy 82% Si and 18% Fe) and 13.0 from that at 298 cm⁻¹ (73% Cr and 24% Fe). The polar vibrations' mean frequency, weighted by what each adds and taken over inverse squares, is 323 cm⁻¹.", "The lowest optical vibration's kinetic energy is 73% Cr and 24% Fe, and the highest one's 82% Si and 18% Fe.", "With so narrow a gap the electronic permittivity can be far off.", "The structure's symmetry forbids piezoelectricity.", "For comparison, the crystal was relaxed again and calculated wholly in PBEsol, with a U of 2.8 eV on Cr and 3.5 eV on Fe. Its volume there is 0.4% larger. Its gap on the k-mesh is then 0.36 eV. That gives a mean electronic permittivity of 30.42 and a static one of 51.4, with the lowest vibration at 319 cm⁻¹. That relaxation, and any run in PBEsol with phonons or Berry phases, count in this record's times, but not in its values."]}, "run_times": {"this_property": ["r²SCAN finite-difference Γ-point phonons with their ground state (8 atoms, 490 k-points, spin-polarised): 5.4 min on 16 vCPUs (AMD EPYC).", "r²SCAN single point with Berry-phase polarisation, 6 runs (8 atoms, 700 k-points, spin-polarised): 93 s to 7.2 min each on 4 vCPUs (AMD EPYC), summing to 20 min.", "r²SCAN single point with Berry-phase polarisation (8 atoms, 700 k-points, spin-polarised): 2.1 min on 16 vCPUs (AMD EPYC).", "HSE06 single point (8 atoms, 96 k-points, spin-polarised): 21 s on 16 vCPUs (AMD EPYC).", "HSE06 DFPT permittivity and Born charges with their ground state, stopped by an error, 2 runs (8 atoms, 96 k-points, spin-polarised): 5.5 to 7.2 min each on 16 vCPUs (AMD EPYC).", "PBEsol+U single point, 17 runs (8 atoms, spin-polarised): from 5 s (96 k-points) to 24 s (490 k-points) on 4 vCPUs, summing to 3.0 min.", "PBEsol+U search for the lowest filling of the orbitals, 3 runs (8 atoms, 32 k-points, spin-polarised, light settings): 4 to 57 s each on 4 vCPUs, summing to 66 s.", "PBEsol+U single point with band energies, 6 runs (8 atoms, 490 k-points, spin-polarised): from 12 s (bands at 40 k-points) to 30 s (bands at 150 k-points) on 4 vCPUs (AMD EPYC), summing to 1.8 min.", "PBEsol+U DFPT permittivity and Born charges with their ground state (8 atoms, 256 k-points, 600-point k-mesh for the field's response in a reduced basis, 1,152-point k-mesh for the sum of the electric susceptibility, spin-polarised): 2.8 min on 16 vCPUs (AMD EPYC).", "PBEsol+U relaxation (8 atoms, 216 k-points, spin-polarised, 5 steps): 14 s on 4 vCPUs (Intel Xeon Platinum 8375C).", "PBEsol+U DFPT Γ-point phonons, permittivity and Born charges with their ground state (8 atoms, 256 k-points, 600-point k-mesh for the field's response in a reduced basis, 1,152-point k-mesh for the sum of the electric susceptibility, spin-polarised): 5.7 min on 16 vCPUs (AMD EPYC).", "Together these used 9.5 vCPU-hours."]}}